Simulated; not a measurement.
{"formula": "BaPt4In", "space_group": "F-43m", "property": "electric field gradients and quadrupole couplings", "method": {"name": "r²SCAN", "program": "dft", "known_error": "These runs use's own PAW data, which differ from the ground state's."}, "notes": ["The gradients are for atoms at rest. Vzz is the tensor's principal value of largest size.", "Spin–orbit coupling is left out, which can move the gradients at and beside Pt and In. In our tests it moved some heavy elements' by next to nothing, and Bi's in Bi₂Se₃ by over half.", "We haven't compared a gradient at Pt with measurement, so the known error doesn't cover it."], "values": {"sites": {"Ba": {"Vzz_1e21_V_per_m2": 0.0}, "Pt": {"Vzz_1e21_V_per_m2": -25.5, "asymmetry": 0.0, "Vzz_axis": "along ⟨111⟩"}, "In": {"Vzz_1e21_V_per_m2": 0.0}}}, "structure": {"cell": {"a": 7.796}, "sites": [["Ba", "4a", 0, 0, 0], ["Pt", "16e", 0.6241, 0.6241, 0.6241], ["In", "4c", 0.25, 0.25, 0.25]], "relaxed_in": "r²SCAN", "starting_structure": "a calculated one from the Alexandria database"}, "ground_state": {"method": "r²SCAN", "program": "dft", "energy_above_hull_meV_per_atom": 95, "magnetic_order": "none"}, "notes_on_the_results": {"notes": ["Among the atoms of Pt, Vzz lies along 4 different directions.", "By Löwdin's projections in the DFT code, Pt's d orbitals hold 9.00 electrons, and dxy + dx²−y² − (dxz + dyz)/2 − dz² is +0.19, with z along the axis of Vzz. These counts move charge from anions to cations, so they compare only between sites with like neighbours, and to about 0.03 electron. A positive imbalance makes Vzz more positive, but uneven p orbitals, which aren't counted, often outweigh it.", "The gradient at Pt is what is left of large parts that cancel."]}, "run_times": {"this_property": ["r²SCAN single point with electric field gradients (6 atoms, 15×15×15 k-mesh): 59 s on 4 vCPUs (Intel Xeon).", "r²SCAN single point with electric field gradients on a coarser k-mesh as a check (6 atoms, 12×12×12 k-mesh): 19 s on 4 vCPUs (Intel Xeon).", "r²SCAN single point (6 atoms, 9×9×9 k-mesh): 15 s on 4 vCPUs (Intel Xeon).", "Together these used 6.2 vCPU-minutes."]}}